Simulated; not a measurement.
{"formula": "Cd2(SO4)(OH)2", "space_group": "C2/c", "property": "elastic stiffness", "method": {"name": "r²SCAN, from the stresses under strains of about 1% with the atoms relaxed, at 0 K", "program": "dft", "known_error": "In our tests of r²SCAN on semiconductors and insulators without moments, the bulk modulus was typically 6% from the measured one (167 crystals), and the shear modulus 4%, mostly too high (57)."}, "notes": ["The constants are the independent ones, in Voigt's notation, with x along a and y in the plane of a and b.", "The first three moduli are a polycrystal's, as Hill's means of Reuss's and Voigt's bounds, and they give the sound speeds and the Debye temperature. The hydrostatic bulk modulus is a single crystal's, in the limit of zero pressure. The minimum conductivity is Cahill's estimate of what vibrations alone would carry in the same solid fully disordered, at high temperature, and isn't the crystal's.", "An elastically stable crystal can still have unstable vibrations.", "The remaining notes are on the crystal's structure and ground state.", "The gap in r²SCAN is typically 20 to 30% too narrow, by our tests."], "structure": {"cell": {"a": 11.602, "b": 7.753, "c": 6.485, "beta": 116.74}, "sites": [["Cd", "8f", 0.2487, 0.0974, 0.1866], ["H", "8f", 0.0904, 0.1398, 0.6931], ["S", "4e", 0, 0.3132, 0.25], ["O", "8f", 0.0417, 0.2056, 0.108], ["O", "8f", 0.1093, 0.4248, 0.4058], ["O", "8f", 0.1816, 0.1335, 0.7995]], "relaxed_in": "r²SCAN", "starting_structure": "a calculated one from the Materials Project"}, "values": {"bulk_modulus_GPa": 73.1, "shear_modulus_GPa": 25.7, "young_modulus_GPa": 69.0, "poisson_ratio": 0.34, "elastically_stable": true, "elastic_constants_GPa": {"C11": 116, "C12": 52.6, "C13": 57.2, "C22": 98.5, "C23": 57.6, "C33": 116, "C44": 29.9, "C55": 24.6, "C66": 24.4, "C15": 7.3, "C25": -3.9, "C35": 13.1, "C46": 0.1}, "density_g_per_cm3": 4.52, "hydrostatic_bulk_modulus_GPa": 72.4, "bulk_modulus_bounds_GPa": [72.4, 73.8], "shear_modulus_bounds_GPa": [24.7, 26.6], "universal_anisotropy_index": 0.4, "bulk_over_shear_modulus": 2.85, "young_moduli_along_x_y_z_GPa": [78.2, 58.2, 67.2], "linear_compressibilities_along_x_y_z_per_TPa": [4.35, 5.29, 4.17], "longitudinal_sound_speed_km_per_s": 4.87, "transverse_sound_speed_km_per_s": 2.38, "mean_sound_speed_km_per_s": 2.68, "debye_temperature_K": 350, "minimum_lattice_thermal_conductivity_W_per_m_K": 1.0}, "measured": ["Measured: density 4.56 g/cm³ (β)."], "ground_state": {"method": "r²SCAN", "program": "dft", "energy_above_hull_meV_per_atom": 0, "magnetic_order": "none"}, "run_times": {"this_property": ["r²SCAN relaxation in a fixed cell for the elastic constants, 9 runs (22 atoms, 75 k-points): from 11 s (2 steps) to 27 s (7 steps) on 16 vCPUs (AMD EPYC), summing to 3.0 min."]}}